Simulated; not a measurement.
{"formula": "Hf3GeO8", "space_group": "P-43m", "property": "elastic stiffness", "method": {"name": "r²SCAN, from the stresses under strains of about 1% with the atoms relaxed, at 0 K", "program": "dft", "known_error": "In our tests of r²SCAN on semiconductors and insulators without moments, the bulk modulus was typically 6% from the measured one (167 crystals), and the shear modulus 4%, mostly too high (57)."}, "notes": ["The constants are the independent ones, in Voigt's notation.", "The first three moduli are a polycrystal's, as Hill's means of Reuss's and Voigt's bounds, and they give the sound speeds and the Debye temperature. The hydrostatic bulk modulus is a single crystal's, in the limit of zero pressure. The minimum conductivity is Cahill's estimate of what vibrations alone would carry in the same solid fully disordered, at high temperature, and isn't the crystal's.", "An elastically stable crystal can still have unstable vibrations.", "The values leave out spin–orbit coupling.", "The remaining notes are on the crystal's structure and ground state.", "The gap in r²SCAN is typically 20 to 30% too narrow, by our tests."], "structure": {"cell": {"a": 5.036}, "sites": [["Hf", "3c", 0, 0.5, 0.5], ["Ge", "1a", 0, 0, 0], ["O", "4e", 0.2043, 0.2043, 0.2043], ["O", "4e", 0.6997, 0.6997, 0.6997]], "relaxed_in": "r²SCAN", "starting_structure": "a calculated one from the Alexandria database"}, "values": {"bulk_modulus_GPa": 248, "shear_modulus_GPa": 99.2, "young_modulus_GPa": 263, "poisson_ratio": 0.32, "elastically_stable": true, "elastic_constants_GPa": {"C11": 413, "C12": 166, "C44": 85.6}, "density_g_per_cm3": 9.57, "hydrostatic_bulk_modulus_GPa": 248, "bulk_modulus_bounds_GPa": [248, 248], "shear_modulus_bounds_GPa": [97.6, 101], "universal_anisotropy_index": 0.17, "bulk_over_shear_modulus": 2.5, "young_moduli_along_x_y_z_GPa": [318, 318, 318], "linear_compressibilities_along_x_y_z_per_TPa": [1.34, 1.34, 1.34], "longitudinal_sound_speed_km_per_s": 6.3, "transverse_sound_speed_km_per_s": 3.22, "mean_sound_speed_km_per_s": 3.61, "debye_temperature_K": 488, "minimum_lattice_thermal_conductivity_W_per_m_K": 1.5}, "ground_state": {"method": "r²SCAN", "program": "dft", "energy_above_hull_meV_per_atom": 13, "magnetic_order": "none"}, "run_times": {"this_property": ["r²SCAN relaxation in a fixed cell for the elastic constants, 3 runs (12 atoms, 128 k-points): from 11 s (2 steps) to 42 s (5 steps) on 4 vCPUs (AMD EPYC), summing to 91 s."]}}